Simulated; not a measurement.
{"formula": "Ni10ZnP3", "space_group": "P-3m1", "property": "relaxed structure and formation energy", "method": {"name": "r²SCAN", "program": "dft", "known_error": "On compounds other than oxides and halides in our tests, it missed measured formation enthalpies by 0.06 eV per atom and volumes by 1.6% on average. Its competing phases and elements may have used any of our builds. Put on one zero, their energies agreed within 0.13 meV per atom in nine of ten, but about one magnetic run in fifty ended in another state."}, "notes": ["A learned potential took the relaxation's first steps, and DFT finished it. No distortion of lower symmetry was looked for, except any that an order of spins or orbitals brings, so the crystal may be unstable against one.", "The hull is built from a list of measured and predicted phases of these elements, in the same method. Most of those were relaxed by a learned potential and then loosely by DFT, which in a few left the potential's cell as it was.", "In our tests the cohesive energies of 22 transition metals missed by 0.4 eV per atom on average, and a compound carries its elements' errors in proportion.", "The states at the Fermi level are averaged over about 0.1 eV.", "A label such as Ni1 counts that element's sites, in the structure's order.", "The formation energy is relative to ferromagnetic fcc Ni, hcp Zn and black P (measured enthalpies usually start from red P or else from white P, which lies higher).", "Our list of phases has no other structure of this formula, so none was compared."], "values": {"formation_energy_eV_per_atom": -0.425, "energy_above_hull_meV_per_atom": 0, "cohesive_energy_eV_per_atom": 4.58, "band_gap_eV": 0.0, "states_at_fermi_level_per_eV_per_atom": 0.46, "unenhanced_sommerfeld_coefficient_mJ_per_K2_per_mol_of_atoms": 1.08, "density_g_per_cm3": 8.06, "volume_Å3_per_atom": 10.97, "magnetic_order": "none", "dimensions_of_bonding": 3, "is_polar": false, "nearest_neighbours_Å": {"Ni–P": 2.18, "Ni–Ni": 2.24, "Ni–Zn": 2.35}, "neighbours": {"Ni1": "10 Ni (1 at 2.24, 3 at 2.45 and 6 at 2.82 Å) and 3 P at 2.26 Å", "Ni2": "3 P at 2.32 Å, 1 Zn at 2.35 Å and 9 Ni (3 at 2.47 and 6 at 2.71 Å)", "Ni3": "3 P at 2.37 Å, 1 Zn at 2.43 Å and 9 Ni (3 at 2.50, 3 at 2.65 and 3 at 2.73 Å)", "Ni4": "2 P at 2.19 Å, 9 Ni at 2.41 to 2.82 Å and 2 Zn at 2.81 Å", "Ni5": "2 P at 2.24 Å, 7 Ni at 2.45 to 2.73 Å and 2 Zn at 2.64 and 2.92 Å", "Ni6": "3 P (2 at 2.18 and 1 at 2.26 Å), 1 Zn at 2.47 Å and 8 Ni at 2.50 to 2.69 Å", "Ni7": "3 P (1 at 2.23 and 2 at 2.24 Å), 8 Ni at 2.45 to 2.69 Å and 1 Zn at 2.55 Å", "Zn1": "12 Ni (6 at 2.47 and 6 at 2.64 Å) [icosahedron]", "Zn2": "14 Ni at 2.35 to 2.92 Å", "P1": "8 Ni (4 at 2.18, 2 at 2.23 and 2 at 2.37 Å) [PNi₈ cube]", "P2": "9 Ni at 2.19 to 2.32 Å"}, "lowest_mixture_of_other_formulas": [{"formula": "Ni3P", "space_group": "I-4", "share_of_atoms": 0.857, "formation_energy_eV_per_atom": -0.438, "structure_is_from": "the Materials Project"}, {"formula": "NiZn", "space_group": "P4/mmm", "share_of_atoms": 0.143, "formation_energy_eV_per_atom": -0.254, "structure_is_from": "the Materials Project"}], "energy_above_that_mixture_meV_per_atom": -13}, "measured": ["Measured at an unlisted temperature: a = 7.665 Å and c = 9.360 Å (Keimes et al., Zeitschrift für anorganische und allgemeine Chemie 625, 207, 1999; COD 1521383). The relaxed volume is 3.3% smaller. In the measured cell, the relaxed fractional coordinates put every atom within 0.02 Å of its measured place.", "Measured: volume 11.34 Å³/atom (diffraction)."], "structure": {"cell": {"a": 7.577, "c": 9.266}, "sites": [["Ni", "2c", 0, 0, 0.1211], ["Ni", "2d", "1/3", "2/3", 0.1138], ["Ni", "2d", "1/3", "2/3", 0.598], ["Ni", "6g", 0.3412, 0, 0], ["Ni", "6i", 0.1397, 0.8603, 0.7043], ["Ni", "6i", 0.1822, 0.8178, 0.434], ["Ni", "6i", 0.4915, 0.5085, 0.2593], ["Zn", "1b", 0, 0, 0.5], ["Zn", "2d", "1/3", "2/3", 0.8605], ["P", "3f", 0.5, 0, 0.5], ["P", "6i", 0.165, 0.835, 0.1909]], "relaxed_in": "r²SCAN", "before_relaxation": {"source": "a measured one from the Crystallography Open Database", "space_group": "P-3m1", "cell": {"a": 7.665, "c": 9.36}, "sites": [["Ni", "2c", 0, 0, 0.1217], ["Ni", "2d", "1/3", "2/3", 0.1141], ["Ni", "2d", "1/3", "2/3", 0.5983], ["Ni", "6g", 0.3409, 0, 0], ["Ni", "6i", 0.1402, 0.8598, 0.7053], ["Ni", "6i", 0.1825, 0.8175, 0.4338], ["Ni", "6i", 0.4918, 0.5082, 0.2591], ["Zn", "1b", 0, 0, 0.5], ["Zn", "2d", "1/3", "2/3", 0.8602], ["P", "3f", 0.5, 0, 0.5], ["P", "6i", 0.1658, 0.8342, 0.1909]]}}, "notes_on_the_results": {"notes": ["Through its 2 to 3 P, each Ni shares edges with 0 to 3 Ni, and corners with 14 to 18 Ni (Ni–P–Ni 66 to 180°). That count leaves out Zn.", "The relaxed crystal is itself among the listed phases, one from the Materials Project, and the Materials Project or the COD lists a sample in its space group.", "No lower state came from starting with parallel spins."]}, "run_times": {"relaxation_and_ground_state": ["The learned potential PET-OMat, first guess at the structure, which DFT may not use (42 atoms): 12 s on 4 vCPUs (AMD EPYC).", "r²SCAN single point, 5 runs (42 atoms): from 38 s (18 k-points, spin-polarised) to 2.3 min (100 k-points, spin-polarised, light settings) on 4 vCPUs (Intel Xeon), summing to 6.5 min.", "r²SCAN relaxation (42 atoms, 100 k-points, 5 steps): 81 s on 4 vCPUs (AMD EPYC 9R45).", "r²SCAN single point with band energies (42 atoms, 135 k-points, bands at 84 k-points): 4 s on one H100 GPU.", "Together these used 32 vCPU-minutes and 4 s of an H100."]}}